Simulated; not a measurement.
{"formula": "CdAtBr", "space_group": "P2_1/m", "property": "electric field gradients and quadrupole couplings", "method": {"name": "r²SCAN+rVV10", "program": "dft", "known_error": "In our tests on 74 crystals, 83 quadrupole couplings of various elements lay typically 10% from the measured ones, and within 25% four times in five, though small ones can be far off."}, "notes": ["The gradients are for atoms at rest. Vzz is the tensor's principal value of largest size. A coupling is the size of eQVzz/h, for the isotope's tabulated quadrupole moment Q (Stone, IAEA, INDC(NDS)-0833, 2021).", "Spin–orbit coupling is left out, which can move the gradients at and beside At. In our tests it moved some heavy elements' by next to nothing, and Bi's in Bi₂Se₃ by over half.", "We haven't compared a gradient at At with measurement, so the known error doesn't cover it.", "The remaining notes are on the crystal's structure and ground state.", "Nearly all the compounds of At from which the hull is built are copies of like elements' compounds, so a missing competing phase is likelier than usual.", "Spin–orbit coupling, left out unless a result names it, is strong in At. In our r²SCAN tests it raised four astatides' formation energies by 0.2 eV per At atom, lowered KAtF₄'s by as much, and narrowed the astatides' gaps by up to 0.9 eV.", "The gap in r²SCAN+rVV10 is typically 20 to 30% too narrow, by our tests.", "With spin–orbit coupling a gap in r²SCAN+rVV10 is usually too narrow, so it needn't be nearer the real one than the gap without."], "caution": "Some of these results are doubtful; see the notes after them.", "values": {"sites": {"Cd": {"Vzz_1e21_V_per_m2": -1.47, "asymmetry": 0.39}, "At": {"Vzz_1e21_V_per_m2": -10.7, "asymmetry": 0.98}, "Br": {"Vzz_1e21_V_per_m2": -6.16, "asymmetry": 0.46, "Vzz_axis": "at 66° to its shortest bond (to Cd)", "isotope": "79Br", "quadrupole_coupling_size_MHz": 45.9, "highest_NQR_line_MHz": 23.8}}}, "structure": {"cell": {"a": 7.157, "b": 4.195, "c": 6.904, "beta": 93.48}, "sites": [["Cd", "2e", 0.2465, 0.25, 0.0063], ["At", "2e", 0.6007, 0.25, 0.2663], ["Br", "2e", 0.908, 0.25, 0.7792]], "relaxed_in": "r²SCAN+rVV10", "starting_structure": "a guess, made by putting other elements into another crystal's structure, with its cell estimated from like compounds, by learned potentials and a fit to DFT's volumes"}, "ground_state": {"method": "r²SCAN+rVV10", "program": "dft", "energy_above_hull_meV_per_atom": 14, "magnetic_order": "none"}, "notes_on_the_results": {"notes": ["By Löwdin's projections, Br's p orbital along the axis of Vzz holds 1.90 electrons, and the two across it 1.86 each on average. These counts move charge from anions to cations, so they compare only between sites with like neighbours, and to about 0.03 electron. In our tests an imbalance of under 0.2 electron followed the gradient poorly.", "Where the asymmetry is near 1, Vzz's sign and axis say little."]}, "run_times": {"this_property": ["r²SCAN+rVV10 single point with electric field gradients (6 atoms, 192 k-points): 24 s on 4 vCPUs (Intel Xeon).", "r²SCAN+rVV10 single point (6 atoms, 192 k-points): 26 s on 4 vCPUs (Intel Xeon).", "Together these used 3.3 vCPU-minutes."]}}